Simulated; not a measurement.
{"formula": "FeGa3", "space_group": "P4_2/mnm", "property": "band gap's change with temperature", "method": {"name": "the non-adiabatic theory of Allen, Heine and Cardona, with r²SCAN's electrons and harmonic phonons from displaced atoms in a supercell, and a learned potential's thermal expansion", "program": "VASP 6.6.1, with our DFT code for the Born charges, the electronic permittivity and the expansion's effect on the gap; UPET 0.3.1 for the learned potentials; phonopy 4.13.0 to test the phonons; and our own scripts for the force constants, the longest polar waves, Fröhlich's estimate and the expansion", "known_error": "In our tests on tetrahedral group IV, III–V and II–VI semiconductors, 12 slopes near 300 K were typically 12% off measurement, mostly too gentle, and 15 zero-point shifts 40% off (most against the values in Miglio et al., arXiv:2011.12765), mostly too large in size, but other crystals may err far more: in LiH the method missed nearly all of the gap's measured fall from 0 to 300 K."}, "notes": ["Each shift, and each change of the cell, is from the static crystal, whose atoms are at rest. A band edge's shift is positive upward in energy. The edges' wave vectors are the ground state's, and a real or warm crystal may order its valleys otherwise. Excitons, spin–orbit coupling and the phonons' anharmonicity are left out.", "The thermal expansion is by the quasi-harmonic approximation to first order, in the learned potential PET-OMAD, on a structure that the potential relaxed and DFT didn't. Its strains are put on the cell that is given, and DFT gives their effect on the gap.", "Such potentials' expansions are typically 10 to 20% off measurement, and sometimes far more, and they often err on which axis expands more.", "The phonons were calculated in one supercell, of 64 atoms and with one wave vector for its electrons, and interpolated to a mesh of 12×12×12, with a correction for longer polar waves.", "Fröhlich's binding, αħω, is what the field of the polar phonons alone would give a carrier at its band edge, and is only for comparison. Its mass is the square of the mean of √m over directions and over the edge's bands, a polar phonon's energy from the edge.", "A band edge's k is in the reciprocal vectors of the cell that is given.", "The gap at 300 K is the ground state's gap plus the shift, so it has that gap's error.", "The remaining notes are on the crystal's structure and ground state.", "In an intermetallic compound, boride, carbide or silicide of a transition metal, the gap in r²SCAN can be too wide as well as too narrow."], "caution": "Some of these results are doubtful; see the notes after them.", "structure": {"cell": {"a": 6.185, "c": 6.495}, "sites": [["Fe", "4f", 0.157, 0.157, 0], ["Ga", "4c", 0, 0.5, 0], ["Ga", "8j", 0.3447, 0.3447, 0.2637]], "relaxed_in": "r²SCAN", "starting_structure": "a measured one from the Crystallography Open Database"}, "values": {"slope_at_300_K_meV_per_K": -0.34, "zero_point_shift_meV": -67, "shift_at_300_K_meV": -134, "change_from_0_to_300_K_meV": -67, "band_gap_at_300_K_in_r²SCAN_eV": 0.48, "by_vibrations_at_a_fixed_lattice": {"slope_at_300_K_meV_per_K": -0.4, "zero_point_shift_meV": -77, "shift_at_300_K_meV": -158}, "by_thermal_expansion": {"slope_at_300_K_meV_per_K": 0.06, "zero_point_shift_meV": 10, "shift_at_300_K_meV": 23}, "valence_edge_at_a_fixed_lattice": {"at": "A", "slope_at_300_K_meV_per_K": 0.18, "zero_point_shift_meV": 39, "shift_at_300_K_meV": 74}, "conduction_edge_at_a_fixed_lattice": {"at": "a point near k = (0, 0, 0.39)", "slope_at_300_K_meV_per_K": -0.22, "zero_point_shift_meV": -37, "shift_at_300_K_meV": -84}, "frohlich_coupling": {"hole": 0.6, "electron": 0.4}, "frohlich_binding_meV": {"hole": 21, "electron": 14}, "frohlich_mass_m_e": {"hole": 2.4, "electron": 1.0}, "mean_electronic_permittivity": 22.2, "mean_static_permittivity": 39.5, "mean_polar_phonon_meV": 34, "mean_phonon_meV": 23, "rms_displacement_along_one_axis_pm": {"Fe": {"0 K": 3.6, "300 K": 5.9}, "Ga": {"0 K": 4.3, "300 K": 8.6}}, "volume_change_in_a_learned_potential_percent": {"0 K": 0.5, "300 K": 1.15}, "axes_change_at_300_K_in_a_learned_potential_percent": {"a": 0.29, "c": 0.57}}, "ground_state": {"method": "r²SCAN", "program": "our DFT code", "energy_above_hull_meV_per_atom": 0, "band_gap_eV": 0.61, "magnetic_order": "none"}, "notes_on_the_results": {"notes": ["A second learned potential, PET-MAD, gives its own expansion, likewise of a structure that it relaxed, which moves the gap by +10 meV at 0 K and +23 meV at 300 K, with a slope of +0.063 meV/K.", "Halving that mesh moves the shifts at 0 and 300 K by 2 and 0 meV, and the slope by 0.01 meV/K.", "The conduction edge's shift was taken 0.06 Å⁻¹ from it, at the nearest point that the sums' meshes hold, which makes it less sure.", "In VASP's runs for the vibrations, the gap between the wave vectors of the ground state's edges is 0.61 eV before any shift."]}, "run_times": {"this_property": ["Our DFT code, r²SCAN single point, 8 runs (16 atoms): from 16 s (5×5×5 k-mesh) to 21 s (150 k-points) on 4 vCPUs (AMD EPYC), summing to 2.3 min.", "Our DFT code, r²SCAN DFPT permittivity and Born charges with their ground state (16 atoms, 5×5×5 k-mesh, further k-points of its own for the field's response): 27 s on 16 vCPUs (AMD EPYC).", "The learned potential PET-OMAD, relaxation, and quasi-harmonic phonons in supercells (16-atom unit cell): 3.2 min on 4 vCPUs (AMD EPYC).", "Our DFT code, r²SCAN single point with band energies, 7 runs (16 atoms, 5×5×5 k-mesh, bands at 55 k-points): 8 to 11 s each on 16 vCPUs (AMD EPYC), summing to 65 s.", "Our DFT code, r²SCAN single point with band energies (16 atoms, 5×5×5 k-mesh, bands at 1 k-point): 12 s on 4 vCPUs (AMD EPYC).", "The learned potential PET-MAD, relaxation, and quasi-harmonic phonons in supercells (16-atom unit cell): 3.7 min on 4 vCPUs (AMD EPYC)."]}}